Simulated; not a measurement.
{"material": "ZrB₂ on BP(110)", "family": "semiconductors under one contact", "design": {"semiconductor": "BP", "face": "(110)", "contact": "ZrB2"}, "name": "ZrB₂ on BP(110)", "semiconductor": "BP", "semiconductor_face": "(110)", "contact": "ZrB2", "contact_structure": "AlB₂ type", "contact_space_group": "P6/mmm", "spin": "none, so any magnetic order is left out", "terminating_element": null, "segregated_element": null, "method": "Periodic cells of alternating semiconductor and contact, each with two interfaces and its own orientation of the contact, which takes the strain. The learned potential PET-MAD chose each cell's endings and arrangement. Our DFT code then relaxed all but the semiconductor's middle in r²SCAN (PAW, 480 eV). A barrier joins r²SCAN's Fermi level to the bulk's HSE06 band edges through the electrostatic potential in that middle, with spin–orbit coupling in the valence edge. It and the interface energy are means of the cell's two interfaces. The interface energy is against the bulk semiconductor and the strained contact, whose strain energy is the learned potential's, at the chemical potentials given, which are in the middle of any range that is left free, and against the pure element for any added atoms. That with no reservoir has each cell at the potentials that favour it least, of those that the two crystals allow. A relaxation has settled once its forces are under 0.12 eV/Å and the next step promises under 0.03 eV, or once they are under 0.35 eV/Å and two steps have gained under 0.03 eV.", "check_against_measurements": {"summary": "The calculated electron barriers were compared with 84 published values, for cleanly laid metals and a few silicides on 16 semiconductors, and their difference between two semiconductors under one contact was 0.42 eV off (root mean square), or 0.38 eV without two partly finished cases. Diamond, SiC, GaN and ZnO were then set aside, as their barriers had been 0.6 to 1.2 eV off in separate checks of changing the contact, and on the other eleven it was 0.30 eV off, against 0.58 eV for predicting none, with barriers that were 0.16 eV too low on average, and nearly 0.4 eV on ZnS, ZnTe and CdTe. The difference between two contacts on one III–V crystal was worse than predicting none, and so was that between two nitrides or other such compounds on Si or Ge. On Ge, counting a later comparison, six of the seven contacts that were calculated under 0.35 eV measure 0.49 to 0.60. The ordered alloys, InAs, GaSb, AlSb, AlP, BP, BAs, BeTe, CdSe, the polar faces of CdS, compound contacts on any of these but Si and Ge, hole barriers, interface energies and the effect of changing the face are unchecked.", "properties": {"electron barrier": {"bar": "missed, with an error in a change of 0.42 eV, against a bar of 0.40 and 1.50 for predicting no change, once two partly finished cases are counted", "least_change_taken_as_resolved": "0.45 eV"}}, "failed": {"a barrier's change between two contacts on one III–V crystal": "an error in a change of 0.22 eV, against a bar of 0.40 and 0.17 for predicting no change", "a barrier's change between two nitrides or other such compounds on Si or Ge": "an error in a change of 0.36 eV, against a bar of 0.40 and 0.26 for predicting no change"}}, "notes": ["with one cell, the barrier is that of the arrangement found, and another search could give a different one", "every interface is clean and at 0 K; the search lets the outer 3 to 4 Å of each crystal mix, which for a reactive metal can take up most or all of the contact, as that may be only 11 Å thick", "the search is short and can miss the lowest arrangement, and the barriers have no image lowering or band bending", "the k-mesh is shifted to leave out the zone's centre, so states at a band's very edge aren't sampled; a negative barrier means that the Fermi level lies in the band, and its size is rough", "VASP supplied the band edges' small steps from the k-mesh to the true extrema, and the spin–orbit shift"], "electron_barrier_eV": 1.28, "hole_barrier_eV": 0.67, "hse06_band_gap_eV": 1.95, "interface_energy_J_per_m2": 2.74, "interface_energy_with_no_reservoir_J_per_m2": 3.07, "values_are": "means over the cells", "cells_without_a_result": 0, "barrier_standard_error_eV": 0.14, "barrier_standard_error_is": "from the 0.14 eV by which such a contact's cells usually scatter", "chemical_potentials_against_the_elements_eV": {"B": -0.48, "P": -0.48, "Zr": -2.23}, "cells": [{"contact_face": "(10-11)", "contact_strains_percent": [1.2, 1.0], "area_angstrom2": 58.1, "formula": "B90P47Zr24", "electron_barrier_eV": 1.28, "hole_barrier_eV": 0.67, "interface_energy_J_per_m2": 2.74, "rough_electron_barriers_at_the_semiconductors_upper_and_lower_faces_from_the_field_in_its_middle_eV": [1.4, 1.16], "k_mesh": [4, 4, 1], "largest_force_eV_per_angstrom": 0.063, "relaxation_settled": true, "thickest_mixed_layer_angstrom": 0.0, "contact_atoms": 67, "contact_atoms_over_3.6_angstrom_from_the_semiconductors": 37, "structure_from_the_learned_potential": {"lattice_angstrom": [[6.409, 0.0, 0.0], [0.0, 9.064, 0.0], [-1.69, -0.366, 31.753]], "species": ["B", "B", "B", "B", "Zr", "Zr", "Zr", "Zr", "B", "B", "B", "B", "B", "B", "B", "B", "Zr", "Zr", "Zr", "Zr", "B", "B", "B", "B", "B", "B", "B", "P", "P", "B", "P", "P", "B", "P", "P", "P", "B", "B", "P", "B", "B", "B", "P", "B", "P", "B", "P", "B", "P", "B", "P", "B", "P", "B", "P", "B", "P", "B", "P", "B", "P", "B", "P", "B", "P", "B", "P", "B", "P", "B", "P", "B", "P", "B", "P", "B", "P", "B", "P", "B", "P", "B", "P", "B", "P", "B", "P", "B", "P", "B", "P", "B", "P", "B", "P", "B", "P", "B", "P", "B", "P", "B", "P", "B", "P", "B", "P", "P", "B", "B", "P", "B", "P", "P", "B", "P", "P", "Zr", "Zr", "Zr", "Zr", "B", "B", "B", "B", "B", "B", "B", "B", "Zr", "Zr", "Zr", "Zr", "B", "B", "B", "B", "B", "B", "B", "B", "Zr", "Zr", "Zr", "Zr", "B", "B", "B", "B", "B", "B", "B", "B", "Zr", "Zr", "Zr", "Zr", "B", "B", "B", "B"], "cartesian_positions_angstrom": [[6.403, 3.781, -13.717], [3.217, 3.782, -13.717], [1.606, 8.329, -13.637], [4.81, 8.333, -13.632], [3.228, 6.351, -13.396], [6.391, 6.352, -13.395], [1.605, 1.797, -13.296], [4.81, 1.803, -13.287], [1.604, 4.318, -13.042], [4.81, 4.349, -12.98], [3.21, 8.901, -12.905], [6.411, 8.901, -12.905], [1.605, 5.534, -11.79], [4.809, 5.482, -11.468], [6.411, 0.986, -11.429], [3.21, 0.985, -11.429], [3.171, 3.57, -11.169], [0.038, 3.571, -11.169], [1.605, 8.05, -11.058], [4.81, 8.042, -11.032], [0.066, 6.038, -11.007], [3.142, 6.037, -11.009], [1.605, 1.51, -10.718], [4.809, 1.516, -10.715], [1.604, 5.629, -10.124], [1.607, 2.268, -9.022], [4.811, 2.278, -9.019], [0.018, 7.887, -8.806], [3.192, 7.884, -8.805], [1.604, 6.678, -8.774], [3.207, 3.373, -8.669], [0.008, 3.373, -8.668], [4.811, 6.903, -8.62], [1.606, 1.137, -7.331], [4.81, 1.138, -7.329], [4.81, 5.628, -7.216], [0.006, 0.025, -7.249], [3.206, 0.024, -7.249], [1.606, 5.648, -7.154], [3.199, 4.529, -7.144], [0.013, 4.53, -7.144], [4.809, 6.81, -5.607], [3.208, 3.38, -5.582], [4.809, 2.247, -5.65], [3.209, 7.955, -5.622], [1.604, 6.818, -5.595], [0.001, 3.38, -5.582], [1.604, 2.249, -5.651], [0.0, 7.956, -5.623], [0.0, 0.0, -4.006], [4.807, 5.665, -4.006], [0.0, 4.532, -4.006], [4.807, 1.133, -4.006], [3.205, 0.0, -4.006], [1.602, 5.665, -4.006], [3.205, 4.532, -4.006], [1.602, 1.133, -4.006], [1.602, 2.266, -2.403], [0.0, 7.931, -2.403], [1.602, 6.798, -2.403], [0.0, 3.399, -2.403], [4.807, 2.266, -2.403], [3.205, 7.931, -2.403], [4.807, 6.798, -2.403], [3.205, 3.399, -2.403], [3.205, 4.532, -0.801], [1.602, 1.133, -0.801], [3.205, 9.064, -0.801], [1.602, 5.665, -0.801], [6.409, 4.532, -0.801], [4.807, 1.133, -0.801], [6.409, 9.064, -0.801], [4.807, 5.665, -0.801], [4.807, 6.798, 0.801], [3.205, 3.399, 0.801], [4.807, 2.266, 0.801], [3.205, 7.931, 0.801], [1.602, 6.798, 0.801], [0.0, 3.399, 0.801], [1.602, 2.266, 0.801], [0.0, 7.931, 0.801], [0.0, 0.0, 2.403], [4.807, 5.665, 2.403], [0.0, 4.532, 2.403], [4.807, 1.133, 2.403], [3.205, 0.0, 2.403], [1.602, 5.665, 2.403], [3.205, 4.532, 2.403], [1.602, 1.133, 2.403], [1.602, 2.266, 4.006], [0.0, 7.931, 4.006], [1.602, 6.798, 4.006], [0.0, 3.399, 4.006], [4.807, 2.266, 4.006], [3.205, 7.931, 4.006], [4.807, 6.798, 4.006], [3.205, 3.399, 4.006], [3.206, 4.533, 5.607], [1.594, 1.113, 5.617], [3.192, -0.01, 5.632], [1.613, 5.674, 5.62], [0.001, 4.601, 5.564], [4.808, 1.091, 5.572], [-0.003, -0.027, 5.627], [4.789, 5.675, 5.624], [4.876, 2.29, 7.055], [0.016, 3.466, 7.093], [3.224, 3.329, 7.147], [1.575, 2.273, 7.172], [1.586, 6.764, 7.27], [6.387, 7.891, 7.277], [4.761, 6.768, 7.278], [3.174, 7.966, 7.313], [5.549, 1.425, 8.676], [1.122, 1.694, 8.719], [4.722, 5.672, 9.031], [1.538, 5.694, 9.028], [1.497, 8.308, 9.63], [4.723, 8.227, 9.683], [3.083, 3.567, 9.763], [6.331, 3.636, 9.829], [6.333, 6.283, 10.103], [3.117, 6.27, 10.11], [1.532, 1.723, 10.293], [4.688, 1.734, 10.313], [3.114, 7.43, 11.496], [6.331, 7.433, 11.499], [4.72, 2.892, 11.595], [1.521, 2.871, 11.602], [3.124, 0.899, 11.94], [4.722, 5.422, 11.947], [1.517, 5.418, 11.949], [6.32, 0.896, 11.968], [1.517, 7.975, 12.231], [4.72, 7.968, 12.238], [3.12, 3.45, 12.325], [6.324, 3.45, 12.337], [1.52, 0.038, 13.723], [4.719, 0.036, 13.724], [3.121, 4.579, 13.726], [6.325, 4.582, 13.732], [4.721, 2.592, 14.109], [1.518, 2.592, 14.108], [6.325, 7.132, 14.071], [3.119, 7.129, 14.068], [3.119, 0.596, 14.456], [6.324, 0.597, 14.456], [4.721, 5.152, 14.443], [1.518, 5.151, 14.443], [3.12, 1.717, 15.907], [6.324, 1.721, 15.909], [4.722, 6.278, 15.882], [1.518, 6.278, 15.883], [6.324, 4.276, 16.234], [3.12, 4.273, 16.239], [1.517, 8.807, 16.273], [4.723, 8.807, 16.273], [4.717, 2.281, 16.63], [1.522, 2.281, 16.63], [6.324, 6.839, 16.618], [3.12, 6.844, 16.61]]}, "structure_relaxed_in_r2scan": {"lattice_angstrom": [[6.409, 0.0, 0.0], [0.0, 9.064, 0.0], [-1.679, -0.36, 31.77]], "species": ["B", "B", "B", "B", "Zr", "Zr", "Zr", "Zr", "B", "B", "B", "B", "B", "B", "B", "B", "Zr", "Zr", "Zr", "Zr", "B", "B", "B", "B", "B", "B", "B", "P", "P", "B", "P", "P", "B", "P", "P", "P", "B", "B", "P", "B", "B", "B", "P", "B", "P", "B", "P", "B", "P", "B", "P", "B", "P", "B", "P", "B", "P", "B", "P", "B", "P", "B", "P", "B", "P", "B", "P", "B", "P", "B", "P", "B", "P", "B", "P", "B", "P", "B", "P", "B", "P", "B", "P", "B", "P", "B", "P", "B", "P", "B", "P", "B", "P", "B", "P", "B", "P", "B", "P", "B", "P", "B", "P", "B", "P", "B", "P", "P", "B", "B", "P", "B", "P", "P", "B", "P", "P", "Zr", "Zr", "Zr", "Zr", "B", "B", "B", "B", "B", "B", "B", "B", "Zr", "Zr", "Zr", "Zr", "B", "B", "B", "B", "B", "B", "B", "B", "Zr", "Zr", "Zr", "Zr", "B", "B", "B", "B", "B", "B", "B", "B", "Zr", "Zr", "Zr", "Zr", "B", "B", "B", "B"], "cartesian_positions_angstrom": [[6.406, 3.775, -13.721], [3.213, 3.774, -13.719], [1.604, 8.344, -13.652], [4.81, 8.333, -13.644], [3.237, 6.324, -13.381], [6.381, 6.326, -13.379], [1.605, 1.803, -13.309], [4.809, 1.806, -13.306], [1.604, 4.316, -13.047], [4.809, 4.342, -12.996], [3.204, 8.902, -12.917], [6.415, 8.905, -12.917], [1.605, 5.517, -11.755], [4.808, 5.489, -11.522], [6.415, 0.997, -11.472], [3.204, 0.995, -11.471], [3.191, 3.544, -11.162], [0.022, 3.543, -11.161], [1.605, 8.028, -11.05], [4.81, 8.023, -11.041], [0.069, 6.022, -11.016], [3.142, 6.022, -11.016], [1.604, 1.5, -10.736], [4.807, 1.508, -10.731], [1.606, 5.669, -10.083], [1.601, 2.254, -9.029], [4.806, 2.298, -9.052], [0.017, 7.887, -8.789], [3.19, 7.888, -8.789], [1.604, 6.705, -8.733], [3.18, 3.368, -8.662], [0.021, 3.37, -8.663], [4.808, 6.885, -8.619], [1.602, 1.139, -7.324], [4.806, 1.148, -7.325], [4.807, 5.621, -7.204], [-0.002, 0.024, -7.247], [3.206, 0.025, -7.247], [1.603, 5.648, -7.138], [3.195, 4.526, -7.142], [0.01, 4.526, -7.142], [4.807, 6.812, -5.609], [3.206, 3.382, -5.581], [4.808, 2.253, -5.654], [3.206, 7.954, -5.622], [1.603, 6.815, -5.589], [-0.001, 3.382, -5.581], [1.603, 2.254, -5.65], [-0.001, 7.953, -5.622], [0.0, 0.0, -4.006], [4.807, 5.665, -4.006], [0.0, 4.532, -4.006], [4.807, 1.133, -4.006], [3.205, 0.0, -4.006], [1.602, 5.665, -4.006], [3.205, 4.532, -4.006], [1.602, 1.133, -4.006], [1.602, 2.266, -2.403], [0.0, 7.931, -2.403], [1.602, 6.798, -2.403], [0.0, 3.399, -2.403], [4.807, 2.266, -2.403], [3.205, 7.931, -2.403], [4.807, 6.798, -2.403], [3.205, 3.399, -2.403], [3.205, 4.532, -0.801], [1.602, 1.133, -0.801], [3.205, 9.064, -0.801], [1.602, 5.665, -0.801], [6.409, 4.532, -0.801], [4.807, 1.133, -0.801], [6.409, 9.064, -0.801], [4.807, 5.665, -0.801], [4.807, 6.798, 0.801], [3.205, 3.399, 0.801], [4.807, 2.266, 0.801], [3.205, 7.931, 0.801], [1.602, 6.798, 0.801], [0.0, 3.399, 0.801], [1.602, 2.266, 0.801], [0.0, 7.931, 0.801], [0.0, 0.0, 2.403], [4.807, 5.665, 2.403], [0.0, 4.532, 2.403], [4.807, 1.133, 2.403], [3.205, 0.0, 2.403], [1.602, 5.665, 2.403], [3.205, 4.532, 2.403], [1.602, 1.133, 2.403], [1.602, 2.266, 4.006], [0.0, 7.931, 4.006], [1.602, 6.798, 4.006], [0.0, 3.399, 4.006], [4.807, 2.266, 4.006], [3.205, 7.931, 4.006], [4.807, 6.798, 4.006], [3.205, 3.399, 4.006], [3.204, 4.543, 5.597], [1.597, 1.113, 5.617], [3.196, -0.018, 5.628], [1.614, 5.679, 5.619], [0.002, 4.601, 5.565], [4.805, 1.099, 5.576], [-0.002, -0.029, 5.633], [4.79, 5.68, 5.621], [4.85, 2.314, 7.054], [0.014, 3.462, 7.092], [3.205, 3.363, 7.133], [1.574, 2.272, 7.173], [1.601, 6.768, 7.264], [6.402, 7.891, 7.283], [4.77, 6.77, 7.27], [3.185, 7.975, 7.31], [5.494, 1.437, 8.655], [1.068, 1.68, 8.717], [4.741, 5.689, 9.041], [1.55, 5.708, 9.037], [1.525, 8.302, 9.656], [4.746, 8.248, 9.686], [3.088, 3.476, 9.748], [6.337, 3.619, 9.827], [6.348, 6.309, 10.1], [3.133, 6.289, 10.102], [1.505, 1.716, 10.303], [4.722, 1.732, 10.335], [3.13, 7.445, 11.516], [6.344, 7.454, 11.517], [4.728, 2.902, 11.618], [1.524, 2.88, 11.614], [3.131, 0.907, 11.927], [4.732, 5.419, 11.938], [1.533, 5.423, 11.94], [6.332, 0.902, 11.973], [1.53, 7.96, 12.256], [4.734, 7.957, 12.259], [3.128, 3.45, 12.329], [6.333, 3.447, 12.354], [1.534, 0.04, 13.734], [4.728, 0.037, 13.735], [3.132, 4.585, 13.736], [6.335, 4.582, 13.741], [4.731, 2.59, 14.113], [1.529, 2.586, 14.107], [6.337, 7.121, 14.08], [3.133, 7.119, 14.078], [3.132, 0.602, 14.46], [6.334, 0.602, 14.464], [4.733, 5.146, 14.453], [1.528, 5.146, 14.452], [3.131, 1.724, 15.909], [6.336, 1.726, 15.911], [4.735, 6.282, 15.896], [1.526, 6.284, 15.895], [6.337, 4.278, 16.245], [3.13, 4.278, 16.237], [1.529, 8.809, 16.276], [4.732, 8.807, 16.272], [4.729, 2.277, 16.636], [1.53, 2.278, 16.635], [6.335, 6.843, 16.63], [3.131, 6.853, 16.611]]}}], "notes_on_the_results": {"notes": ["the search could add or remove atoms at the chemical potentials given, as if from a reservoir, and the interface energy includes what that gained; had the two crystals been their only source, with pure elements left over, the same cells would give 3.07 J/m², or less if those elements reacted in turn"]}, "run_times": ["structure search with the learned potential PET-MAD, 3 runs (161 to 182 atoms): 913 to 1,163 s each on 16 vCPUs (AMD EPYC).", "r²SCAN relaxation in our DFT code (161 atoms): 135 s on 16 vCPUs (Intel Xeon).", "r²SCAN single point in our DFT code (161 atoms): 332 s on 16 vCPUs (Intel Xeon)."]}